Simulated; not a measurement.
{"formula": "RuIr2", "space_group": "P-3m1", "property": "surface energy and work function", "of": {"face": "(0 0 0 1)", "termination": "Ir, with Ru at 2.18 Å beneath it as cut"}, "method": {"name": "r²SCAN on a slab", "program": "dft", "known_error": "In our r²SCAN tests, work functions were 0.2 eV too low on average and up to 0.7 (37 faces of 16 crystals), and five elements' mean surface energies within 21% of measurement; compounds' are untested."}, "notes": ["The surface stress is rough: in our test on one face of a metal, it went from 0.8 to 1.9 N/m with the mesh and the thickness.", "The cut breaks 47.5 Ir–Ir (2.76 Å) bonds per nm², for the two new faces together.", "The slab is bare and stoichiometric. A learned potential (PET-OMat) chose its cut and starting positions, from which r²SCAN relaxed it. A reconstruction may have been missed, and no other thickness was tried.", "The values leave out spin–orbit coupling."], "values": {"surface_energy_J_per_m2": 2.23, "work_function_eV": 5.28, "tensile_surface_stress_averaged_over_directions_N_per_m": 4.3, "outer_atoms_move_out_from_slab_middle_A": {"Ir": -0.04}}, "structure": {"cell": {"a": 2.701, "c": 6.635}, "sites": [["Ru", "1a", 0, 0, 0], ["Ir", "2d", "1/3", "2/3", 0.328]], "relaxed_in": "r²SCAN", "starting_structure": "a calculated one from the Alexandria database", "slab": {"atoms": 6, "thickness_A": 13.3, "surface_cell": {"a": 2.7, "b": 2.7, "gamma": 120.0}}}, "ground_state": {"method": "r²SCAN", "program": "dft", "energy_above_hull_meV_per_atom": 23, "magnetic_order": "none"}, "run_times": {"this_property": ["The learned potential PET-OMat, first guess at the structure, which DFT may not use (3 atoms): 8 s on 4 vCPUs (Intel Xeon).", "The learned potential PET-OMat, screening and relaxations of candidate slabs, 3 runs (at most 112 atoms): from 22 s (1 face) to 65 s (14 faces) on 16 vCPUs (AMD EPYC), summing to 1.9 min.", "r²SCAN relaxation in a fixed cell, 3 runs (cell with vacuum): from 7 s (6 atoms, 196 k-points, 4 steps) to 2.2 min (21 atoms, 84 k-points, 5 steps) on 4 vCPUs (Intel Xeon 6975P-C), summing to 4.1 min.", "r²SCAN relaxation in a fixed cell (42 atoms, 42 k-points, cell with vacuum, 6 steps): 71 s on 16 vCPUs (Intel Xeon).", "r²SCAN single point, 7 runs: from 12 s (6 atoms, 400 k-points, cell with vacuum) to 5.6 min (21 atoms, 160 k-points, cell with vacuum) on 4 vCPUs, summing to 13 min.", "r²SCAN single point (42 atoms, 100 k-points, cell with vacuum): 2.2 min on 16 vCPUs (Intel Xeon).", "Together these used 2.5 vCPU-hours.", "These runs were for 4 cuts of its faces together."]}}